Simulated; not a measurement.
{"formula": "SrO3", "space_group": "Aea2", "property": "point defect", "of": {"defect": "F on O's site", "site": ["O", "8b", 0.1199, 0.1432, 0.6168]}, "method": {"name": "r²SCAN supercell at one k-point, searched from several starting structures in PBEsol, corrected for its size, and set against HSE06's band edges", "program": "VASP 6.6.1, with our DFT code for the band edges and the permittivity, and pydefect 0.10.1 for the correction", "known_error": "Twenty donors' levels were 0.15 eV from measured ones on average, but the seven deeper than 0.1 eV were 0.4 off and the worst 1.4, and localised holes were up to 0.8 eV too deep; formation energies were 0.5 eV off for Schottky and Frenkel pairs, nearly all in halides, and a like calculation of neutral oxygen vacancies was 0.8 eV off."}, "notes": ["The remaining notes are on the crystal's structure and ground state.", "The gap in r²SCAN is typically 20 to 30% too narrow, by our tests."], "caution": "Some of these results are doubtful; see the notes after them.", "values": {"host_band_gap_eV": 4.48, "stable_charges": [0, -1], "further_charges_may_be_stable": true, "transition_levels": [{"charges": "0/-1", "above_valence_band_eV": 1.72, "below_conduction_band_eV": 2.76, "kind": "hole localised at the defect"}], "formation_energy_with_fermi_level_at_valence_band_top_eV": {"0": -0.38, "-1": 1.34}, "formation_energy_with_fermi_level_in_mid_gap_eV": -0.9, "growth_for_these_energies": {"chemical_potentials_from_elements_at_0_K_eV": {"F": -3.21, "O": 0.0}, "in_equilibrium_with": ["the phases into which the crystal would decompose, in its place", "solid SrO₂ from OQMD", "solid SrF₂ from the Materials Project"]}, "unpaired_electrons": {"0": 1, "-1": 0}, "capture_of_a_carrier": {"charge_before": 0, "captures": "electron", "zero_phonon_line_eV": 2.76, "relaxation_energy_eV": 1.37, "mean_phonon_energy_meV": 75, "huang_rhys_factor": null, "classical_barrier_to_nonradiative_capture_eV": 0.35, "emission_peak_if_radiative_eV": 1.39, "emission_width_at_300_K_eV": 0.8}}, "structure": {"cell": {"a": 5.862, "b": 6.533, "c": 5.952}, "sites": [["Sr", "4a", 0, 0, 0], ["O", "4a", 0, 0, 0.4729], ["O", "8b", 0.1199, 0.1432, 0.6168]], "relaxed_in": "r²SCAN", "starting_structure": "a calculated one, made by putting other elements into a structure from the Materials Project or the Crystallography Open Database and relaxing it with the learned potential PET-OMat"}, "ground_state": {"method": "r²SCAN", "program": "our DFT code", "energy_above_hull_meV_per_atom": 71, "magnetic_order": "none"}, "notes_on_the_results": {"notes": ["Its formation energy is below zero at every Fermi level, so either the crystal takes up this defect in bulk, or a competing phase that would limit it isn't listed.", "Charges from +1 to −1 were calculated, in a supercell of 64 atoms whose images lie 10.6 Å apart. There, at one mean-value k-point, away from Γ, VASP relaxed ten defect structures with PBEsol, and then, with r²SCAN, the best at each charge that the defect held. A relaxation stops, often at its first step in the second functional, once it is predicted to gain under 4 meV more in the first or 8 meV in the second, and that gain is counted. One that runs out of steps may have up to 50 meV left. The size correction (after Kumagai and Oba) uses a static permittivity of 6.2 to 13.3 by axis. Of two sites it is on the one that is lowest at a charge of +1, by 2.15 eV in PBEsol. Its other charges were started only there, and on another site its levels may differ.", "Aligned by the mean electrostatic potential, HSE06's valence-band top lies 0.91 eV below r²SCAN's, and its conduction-band bottom 0.73 eV above r²SCAN's, whose gap is 2.84 eV with the supercell's settings. Unless it is said below, a deep level stays put while those edges move, so its depth changes by that edge's shift.", "At the level (0/−1) the hole is localised on a bonded pair of O that were 1.49 Å apart. Its energy is taken from the orbital that it empties, in the distorted cell with that orbital filled, since r²SCAN would spread it out, and moves with the valence-band top from r²SCAN to HSE06. It isn't known whether the defect can turn positive, since no starting structure put a second hole into the first one's distortion.", "At a charge of −1, it has 4 Sr at 2.43 to 2.69 Å and 6 O at 2.76 to 2.93 Å, where O had 1 O at 1.45 Å and 3 Sr at 2.51 to 2.56 Å, and lies 1.0 Å off the site. At a charge of 0 the defect has the localised hole. It is shared by two O that were already bonded, and hold 55% and 37% of its orbital. Their bond shortens from 1.49 to 1.37 Å. The first O's 4 bonds to Sr, of 2.50 to 2.77 Å, lengthen by between 0.00 and 0.41 Å.", "By these energies the crystal can't form from O₂ at 1000 K and 1 bar (−1.10 eV for O), so, of the growths that its competing phases allow, the one that needs the least of that gas is taken, whether or not it is the best. These energies put the crystal 64 meV per atom above its competing phases of other formulas, so it is taken as level with them, which narrows the chemical potentials' range or fixes them.", "At a charge of 0 the defect can capture an electron from the conduction-band bottom, which frees 2.76 eV. The atoms then move, by 4.9 amu^½ Å in mass-weighted distance, and give 1.37 eV to phonons, so the emission peaks at 1.39 eV. Of that relaxation, 0.44 eV is the correction for the cell's size, mostly for the ions' polarisation beyond it. The motion and its forces are only those within the cell. By the forces that set off that motion, the phonons' mean energy is 75 meV, and so the Huang–Rhys factor is 18. That makes the band 0.76 eV wide at half its height in the cold, and 0.80 eV at 300 K. The two states' parabolas cross 0.35 eV up, which is the classical barrier to capture without light. Any error in HSE06's gap passes into these energies. Stiff modes rule the phonons' mean energy, and far softer ones the atoms' motion, so that Huang–Rhys factor can't be trusted. The electron is taken from its band's edge, though by this method it first traps itself in this crystal, by perhaps 2.15 eV, which would lower the zero-phonon line by as much. In our tests in GaN, this method's emission peaks were 0.15 to 0.9 eV too low.", "By this method a hole also traps itself in the perfect crystal, by 0.87 eV, so no more than the rest of its depth binds it to the defect.", "With the Fermi level less than 3.14 eV below the conduction-band bottom its energy is below zero, so it would form until it had pushed the Fermi level back. No growth is in equilibrium with so unstable a crystal. Its own atoms' chemical potentials are on average 0.06 eV higher than those that are used, and one element's may be many times that, which would shift the formation energies, but not the levels.", "Only the nearest neighbours are listed, so longer bonds may be left out. HSE06 often makes so wide a gap too narrow, by a few tenths of an eV or, in the widest, by over 2 eV, so levels may lie further from one edge or both than is given, and one just inside the true gap may be missed. The edges' error also passes into the formation energies of charged states, and of those with a shallow or localised carrier."]}, "run_times": {"this_property": ["Our DFT code, r²SCAN single point (8 atoms, 96 k-points): 3 s on 4 vCPUs (AMD EPYC 9R45).", "Our DFT code, HSE06 single point (8 atoms, 108 k-points): 20 s on 16 vCPUs (AMD EPYC).", "Our DFT code, r²SCAN single point with band energies (8 atoms, 245 k-points, bands at 4 k-points): 8 s on 4 vCPUs (Intel Xeon 6975P-C).", "Our DFT code, r²SCAN DFPT Γ-point phonons, permittivity and Born charges with their ground state (8 atoms, 128 k-points, further k-points of its own for the field's response): 54 s on 4 vCPUs (Intel Xeon 6975P-C).", "pydefect, finite-size charge corrections, 21 runs: 2 to 4 s each on 4 vCPUs (AMD EPYC), summing to 53 s.", "Its runs, timed or not, include those on the perfect crystal, and any on an element, but not those behind its hull of competing phases."]}}